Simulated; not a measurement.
{"formula": "PbCo(PO4)2", "space_group": "C2/m", "property": "refractive index and optical absorption", "method": {"name": "r²SCAN+U by independent particles, moved to HSE06's gap, without excitons, local fields, phonons or spin–orbit coupling", "program": "dft", "known_error": "We have no test on magnets, and in our tests on 54 other crystals with direct gaps over 1.2 eV, it missed the refractive index measured below the gap by 3% on average."}, "notes": ["Those differ slightly, which adds to the error of any difference between the runs, and can by itself fail a check.", "In a magnet one shift for all transitions is crude, and those within an ion's own shell, which colour many such crystals, are missing. If p, d or f levels of Pb form a band edge, spin–orbit coupling mixes them, which can brighten a weak or forbidden transition, though not one that parity forbids, and can shrink the spread between polarisations.", "The onsets share the error of HSE06's gap. In our tests on 44 magnetic insulators of 3d metals, HSE06 missed the measured gap, mostly an edge of absorption, by 0.7 eV on average, and was usually too wide.", "The remaining notes are on the crystal's structure and ground state.", "In our tests on oxides, the gap in r²SCAN with a U missed measured ones by 0.5 eV on average, and was about as often too wide as too narrow.", "r²SCAN+U can choose the wrong magnetic order, or give one to a crystal that really has none."], "caution": "Some of these results are doubtful; see the notes after them.", "values": {"refractive_index_at_long_wavelengths": 1.95, "electronic_permittivity": 3.82, "refractive_index_at_589_nm": 2.12, "refractive_index_at_589_nm_by_polarisation": {"along b": 2.0, "at 37° from a": 2.07, "at 38° from c": 2.28}, "birefringence_at_long_wavelengths": 0.145, "birefringence_at_589_nm": 0.277, "abbe_number": null, "onset_of_direct_absorption_at_1_per_μm_eV": 2.33, "onset_above_band_gap_eV": 0.42, "onset_of_direct_absorption_at_10_per_μm_eV": 2.71, "direct_absorption_at_589_nm_per_μm": 0.2, "efficiency_of_an_ideal_solar_cell_0.5_μm_thick_by_direct_absorption_percent": 14.6}, "structure": {"cell": {"a": 8.004, "b": 5.332, "c": 6.721, "beta": 91.31}, "sites": [["Pb", "2a", 0, 0, 0], ["Co", "2c", 0, 0, 0.5], ["P", "4i", 0.3504, 0, 0.747], ["O", "4i", 0.2409, 0, 0.5647], ["O", "4i", 0.2621, 0, 0.9489], ["O", "8j", 0.0344, 0.2612, 0.2519]], "relaxed_in": "r²SCAN+U (U = 2.3 eV on Co)", "starting_structure": "a calculated one from the Open Quantum Materials Database"}, "ground_state": {"method": "r²SCAN+U", "program": "dft", "energy_above_hull_meV_per_atom": 40, "magnetic_order": "antiferromagnetic"}, "notes_on_the_results": {"notes": ["Every transition is moved up by 0.70 eV, which makes the least direct gap 1.93 eV, as in HSE06. The band gap in HSE06 is 1.90 eV, and without phonons nothing is absorbed between the two.", "The transition across r²SCAN+U's least direct gap is forbidden or nearly so: its Kane energy 2|p|²/m is under 0.01 eV. The first transition at that point whose mean Kane energy is 1 eV or more lies 2.15 eV higher.", "Direct absorption that is under 1 per μm, but can still matter in a thick piece, begins at the least direct gap of 1.93 eV.", "Some polarisation reaches 1 per μm at 2.25 eV, and at 2.51 eV all of them do, a spread of 0.25 eV. The first polarisation lies at 40° from c and the last at 8° from b, 82° apart.", "Up to 9 eV, the mean ε₂, smoothed by 0.1 eV, has peaks of 1.6 at 2.8 eV, 2.2 at 3.9 eV, 1.6 at 5.0 eV and 1.7 at 6.8 eV.", "Light of 589 nm lies above the direct gap, so the index there is the real part of a complex one, which we haven't tested and which can change fast with the wavelength. The mean index rises by 0.1860 from 656 to 486 nm, for an Abbe number of 6.0, which doesn't count, since the crystal absorbs at or near those wavelengths.", "The mean indices, the absorption, its onsets and the efficiency are from n and k averaged over the three principal polarisations, whose permittivities are the eigenvalues of the complex tensor. The electronic permittivity is the mean of those eigenvalues in the static limit, and so needn't be the mean index squared. At 589 nm the three polarisations have indices of 2.00, 2.07 and 2.28, and coefficients 4πk/λ of 0.19, 0.38 and 0.03 per μm. The onsets that are given for single polarisations are for linear ones, which needn't be these. Where the polarisations differ much, a real film or powder can be far from their mean, depending on its grains' size and orientation.", "Sunlight (AM1.5G) offers 16.9 mA/cm² above the band gap of 1.90 eV, of which a film 500 nm thick on a mirror, with no reflection at its front, absorbs 10.0. With only the radiative loss of a perfect absorber with that gap, a film's efficiency would be 14.6%.", "The remaining notes are on the crystal's structure and ground state.", "Its competing phases had fewer starts in their searches, so one with Co may have a lower state too, which would raise the energy above the hull."]}, "run_times": {"this_property": ["HSE06 single point with band energies (24 atoms, 32 k-points, bands at 1 k-point, spin-polarised): 2.4 min on 16 vCPUs (Intel Xeon).", "PBEsol+U single point (24 atoms, 12 k-points, spin-polarised): 12 s on 4 vCPUs (Intel Xeon).", "PBEsol+U single point (24 atoms, 12 k-points, spin-polarised): 7 s on 16 vCPUs (Intel Xeon).", "PBEsol+U search for the lowest filling of the orbitals (24 atoms, 12 k-points, spin-polarised, light settings): 94 s on 4 vCPUs (Intel Xeon).", "HSE06 single point with band energies (24 atoms, 32 k-points, bands at 1 k-point, spin-polarised): 8.6 min on 16 vCPUs (Intel Xeon).", "r²SCAN+U single point with independent-particle optics, 2 runs (24 atoms, 144 k-points, spin-polarised): 89 s (1 k-point for the optics, 41 empty bands) and 32 min (76 empty bands, k·p interpolation between the k-points) on 16 vCPUs (Intel Xeon).", "Together these used 12 vCPU-hours."]}}